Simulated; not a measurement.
{"formula": "Sr2CaV2O8", "space_group": "R-3m", "property": "Seebeck coefficient against doping and temperature", "of": {"carriers": "electrons"}, "method": {"name": "Boltzmann equation at a constant relaxation time, on r²SCAN's bands with spin–orbit coupling", "program": "The DFT code and BoltzTraP2 26.3.1", "known_error": "In our only tests with gaps over 1 eV in r²SCAN, on three oxides and TiCoSb, whose gaps reach 2.2 eV, it fell short of all 14 measured coefficients, typically by a third."}, "notes": ["BoltzTraP2 interpolated the bands from 101 k-points that symmetry leaves distinct, and misses further points near the edges by about 1 meV.", "Each mass is that of one parabolic band with as many electrons and the same conductivity or Seebeck coefficient.", "The values without an axis are for grains of all orientations side by side.", "While one sign of carrier conducts, the coefficient depends on how the relaxation time changes with energy, and not on its length. The second set of values has scattering in proportion to the density of states, which in doped crystals missed measurements by more, nearly always falling short, and sometimes had the wrong sign.", "Doping only moves the Fermi level in the static crystal's bands, which is crude at 10²¹ per cm³. Phonon drag and polarons are left out, and whether the crystal can be so doped or so heated isn't calculated.", "The remaining notes are on the crystal's structure and ground state.", "In our tests on thirteen oxides of pentavalent V, the gap in r²SCAN was from 13% narrower than the measured one to 30% wider, and more often wider."], "caution": "Some of these results are doubtful; see the notes after them.", "values": {"net_doping_per_cm3": [1e+18, 1e+19, 1e+20, 1e+21], "seebeck_coefficient_microvolt_per_K": {"300 K": [-691, -493, -297, -118], "600 K": [-766, -568, -370, -175], "900 K": [-808, -610, -412, -215]}, "seebeck_coefficient_with_scattering_by_density_of_states_microvolt_per_K": {"300 K": [-633, -435, -241, -68], "600 K": [-714, -516, -318, -125], "900 K": [-762, -563, -365, -168]}, "seebeck_coefficient_by_axis_microvolt_per_K": {"a": {"300 K": [-690, -492, -296, -116], "600 K": [-765, -567, -369, -175], "900 K": [-811, -612, -414, -218]}, "c": {"300 K": [-694, -496, -300, -122], "600 K": [-767, -569, -371, -176], "900 K": [-804, -605, -407, -209]}}, "conductivity_over_relaxation_time_1e18_per_ohm_m_s": {"300 K": [0.011, 0.11, 1.1, 9.7], "600 K": [0.0076, 0.076, 0.75, 6.6], "900 K": [0.005, 0.05, 0.49, 4.5]}, "conductivity_over_relaxation_time_by_axis_1e18_per_ohm_m_s": {"a": {"300 K": [0.011, 0.11, 1.1, 9.4], "600 K": [0.0074, 0.074, 0.73, 6.4], "900 K": [0.0049, 0.049, 0.48, 4.4]}, "c": {"300 K": [0.011, 0.11, 1.1, 10], "600 K": [0.0079, 0.079, 0.78, 7.0], "900 K": [0.0052, 0.052, 0.52, 4.7]}}, "fermi_level_above_the_conduction_band_bottom_eV": {"300 K": [-0.15, -0.09, -0.02, 0.06], "600 K": [-0.35, -0.24, -0.12, 0.02], "900 K": [-0.59, -0.41, -0.23, -0.05]}, "conductivity_mass_in_electron_masses": {"300 K": [2.5, 2.5, 2.6, 2.9], "600 K": [3.7, 3.7, 3.8, 4.3], "900 K": [5.6, 5.6, 5.7, 6.3]}, "seebeck_mass_in_electron_masses": {"300 K": [4.6, 4.6, 4.6, 4.4], "600 K": [4.1, 4.1, 4.1, 3.9], "900 K": [3.8, 3.8, 3.8, 3.6]}, "highest_power_factor_over_relaxation_time_1e10_W_per_m_K2_s": {"300 K": 15, "600 K": 20, "900 K": 21}, "doping_at_that_power_factor_per_cm3": {"300 K": 6e+20, "600 K": 9e+20, "900 K": 1e+21}, "seebeck_coefficient_at_that_power_factor_microvolt_per_K": {"300 K": -160, "600 K": -188, "900 K": -215}, "gap_of_these_bands_eV": 4.07}, "structure": {"cell": {"a": 5.592, "c": 19.776}, "sites": [["Sr", "6c", 0, 0, 0.1997], ["Ca", "3a", 0, 0, 0], ["V", "6c", 0, 0, 0.4033], ["O", "6c", 0, 0, 0.3187], ["O", "18h", 0.1657, 0.8343, 0.0982]], "relaxed_in": "r²SCAN", "starting_structure": "a calculated one from the Open Quantum Materials Database"}, "ground_state": {"method": "r²SCAN", "program": "dft", "energy_above_hull_meV_per_atom": 18, "magnetic_order": "none"}, "notes_on_the_results": {"notes": ["The bands have a gap of 4.07 eV, against a gap of 4.07 eV without spin–orbit coupling.", "Within 0.3 eV of their bottom, the conduction bands have minima at the zone-boundary point k = (0.5, 0, 0.5) (3 valleys), at the zone-boundary point k = (0, 0, 1.5) (one valley, 0.20 eV higher) and at Γ (one valley, shared by 2 bands, 0.29 eV higher). Here k is in the reciprocal axes of the conventional cell. Valleys with a barrier of under 15 meV between them count as one.", "The highest power factor is sought among the dopings of 10¹⁷ to 10²¹ per cm³ that give the coefficient the carriers' own sign, and leave the Fermi level within 0.5 eV of the gap. At 900 K it is still rising at one of those limits."]}, "run_times": {"this_property": ["r²SCAN+SOC single point with band energies, 2 runs (13 atoms, 4×4×4 k-mesh): 21 s (bands at 32 k-points) and 32 s (bands at 109 k-points) on 16 vCPUs (Intel Xeon).", "BoltzTraP2, band interpolation and Boltzmann transport (13 atoms, 12 bands, 101 irreducible k-points): 6 s on 4 vCPUs (Intel Xeon).", "BoltzTraP2, band interpolation and search for valleys (13 atoms, 12 bands, 101 irreducible k-points): 2 s on 4 vCPUs (Intel Xeon).", "Together these used 15 vCPU-minutes."]}}